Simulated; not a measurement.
{"formula": "Na3Y(CO3)3", "space_group": "Ama2", "property": "surface energy and band edges", "of": {"face": "(0 1 1)", "terminations": ["half a plane of Na, with 4 O at 0.18 Å beneath it as cut", "half a plane of Na, with O at 0.59 Å beneath it as cut"]}, "method": {"name": "r²SCAN on a slab", "program": "dft"}, "notes": ["The cut leaves half of one plane on each side, and a face that ends in a whole plane can have very different values.", "The cut breaks 21.9 Na–O (2.36 to 3.01 Å) and 6.3 Y–O (2.37 to 2.47 Å) bonds per nm², for the two new faces together.", "The slab's two sides differ, so its energy and stress are their means, and any pair of numbers is in the order of the terminations.", "The slab is bare and stoichiometric. A learned potential (PET-OMat) chose its cut.", "The remaining notes are on the crystal's structure and ground state.", "The gap in r²SCAN is typically 20 to 30% too narrow, by our tests."], "caution": "Some of these results are doubtful; see the notes after them.", "structure": {"cell": {"a": 9.85, "b": 10.883, "c": 7.03}, "sites": [["Na", "4a", 0, 0, 0], ["Na", "4b", 0.25, 0.0189, 0.3154], ["Na", "4b", 0.25, 0.2967, 0.4292], ["Y", "4b", 0.25, 0.2281, 0.9279], ["C", "4b", 0.25, 0.0129, 0.7019], ["C", "8c", 0.0016, 0.293, 0.7553], ["O", "4b", 0.25, 0.0116, 0.888], ["O", "4b", 0.25, 0.1183, 0.6208], ["O", "4b", 0.25, 0.4126, 0.1079], ["O", "8c", 0.0135, 0.191, 0.8434], ["O", "8c", 0.1099, 0.3586, 0.732], ["O", "8c", 0.1139, 0.1686, 0.1957]], "relaxed_in": "r²SCAN", "starting_structure": "a measured one from the Crystallography Open Database", "slab": {"atoms": 96, "thickness_A": 17.7, "surface_cell": {"a": 6.48, "b": 9.85, "gamma": 90.0}}}, "values": {"mean_surface_energy_J_per_m2": null, "ionisation_energy_eV": null, "electron_affinity_eV": null}, "ground_state": {"method": "r²SCAN", "program": "dft", "energy_above_hull_meV_per_atom": 0, "magnetic_order": "none"}, "notes_on_the_results": {"notes": ["As cut, the slab has an electric field inside, from a polar cut or from charge that passes between its sides, and it wasn't relaxed. Another termination of this face needn't have one. Such a field tilts a slab's levels, and makes its energy depend on its thickness. So its figures are unreliable, and none is given as a value."], "on_the_method": {"known_error": "None applies, since it gives no value."}}, "run_times": {"this_property": ["The learned potential PET-OMat, first guess at the structure, which DFT may not use (32 atoms): 13 s on 4 vCPUs (AMD EPYC).", "The learned potential PET-OMat, screening and relaxations of candidate slabs, 5 runs (at most 128 atoms): from 2.8 min (1 face) to 14 min (12 faces) on 16 vCPUs, summing to 32 min.", "r²SCAN single point, 10 runs: from 15 s (64 atoms, 4 k-points, cell with vacuum) to 9.4 min (128 atoms, 45 k-points, cell with vacuum) on 16 vCPUs (Intel Xeon), summing to 29 min.", "r²SCAN single point, 5 runs (32 atoms): from 29 s (45 k-points) to 53 s (56 k-points) on 4 vCPUs (Intel Xeon), summing to 3.2 min.", "r²SCAN relaxation in a fixed cell, 2 runs (6 k-points, cell with vacuum, 6 steps): 49 s (64 atoms) and 85 s (96 atoms) on 16 vCPUs (Intel Xeon).", "r²SCAN single point with band energies (96 atoms, 9 k-points, bands at 14 k-points, cell with vacuum): 1.8 min on 16 vCPUs (Intel Xeon).", "r²SCAN single point with band energies, 2 runs (32 atoms, bands at 1 k-point): 16 s (18 k-points) and 17 s (24 k-points) on 4 vCPUs (Intel Xeon).", "HSE06 single point with band energies (32 atoms, 18 k-points, bands at 4 k-points): 47 s on 16 vCPUs (Intel Xeon).", "HSE06 single point (64 atoms, 4 k-points, cell with vacuum): 81 s on 16 vCPUs (Intel Xeon).", "Together these used 18 vCPU-hours.", "These runs were for 5 cuts of its faces together."]}}